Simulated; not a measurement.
{"formula": "RbScSiSe4", "space_group": "P2_1/m", "property": "band gap", "method": {"name": "HSE06, without phonons or spin–orbit coupling, but for the values that name the coupling", "program": "dft", "known_error": "In our tests on 150 semiconductors to which it gave 1 to 4 eV, HSE06 missed the measured gap by 0.3 eV on average, and was up to about 1 eV too narrow in ionic ones."}, "notes": ["Coordinates of k are in the reciprocal axes of the conventional cell."], "structure": {"cell": {"a": 6.389, "b": 6.889, "c": 9.141, "beta": 109.14}, "sites": [["Rb", "2e", 0.2392, 0.25, 0.054], ["Sc", "2e", 0.224, 0.25, 0.5493], ["Si", "2e", 0.7763, 0.25, 0.6615], ["Se", "2e", 0.5424, 0.25, 0.4187], ["Se", "2e", 0.5792, 0.25, 0.8238], ["Se", "4f", 0.0177, 0.504, 0.698]], "relaxed_in": "r²SCAN+rVV10", "starting_structure": "a calculated one from the Alexandria database"}, "values": {"band_gap_eV": 2.32, "gap_type": "indirect", "valence_top_at": "Γ", "conduction_bottom_at": "zone-boundary point k = (0.5, 0, −0.5)", "least_direct_gap_eV": 2.39, "least_direct_gap_at": "zone-boundary point k = (0.5, 0, −0.5)", "band_gap_with_spin_orbit_eV": 2.29}, "ground_state": {"method": "r²SCAN+rVV10", "program": "dft", "energy_above_hull_meV_per_atom": 30, "band_gap_eV": 1.7, "magnetic_order": "none"}, "notes_on_the_results": {"notes": ["The gap with spin–orbit coupling is HSE06's, less the 0.03 eV that the coupling takes from the gap in r²SCAN on this structure."]}, "run_times": {"this_property": ["HSE06 single point with band energies (14 atoms, 24 k-points, bands at 4 k-points): 32 s on 16 vCPUs (Intel Xeon).", "r²SCAN single point, 2 runs (14 atoms): 17 s (24 k-points) and 34 s (96 k-points) on 4 vCPUs (Intel Xeon).", "r²SCAN single point with band energies, 2 runs (14 atoms, 24 k-points): 18 s (bands at 84 k-points) and 18 s (bands at 39 k-points) on 16 vCPUs (Intel Xeon).", "r²SCAN single point with band energies (14 atoms, 24 k-points, bands at 20 k-points): 23 s on 4 vCPUs (Intel Xeon).", "r²SCAN+SOC single point with band energies (14 atoms, 24 k-points, with a search for the band edges over many further k-points): 28 s on 16 vCPUs (Intel Xeon).", "Together these used 31 vCPU-minutes.", "Of these, the runs added for a study of the band edges with spin–orbit coupling (methods run: r²SCAN, r²SCAN+SOC) used 22 vCPU-minutes.", "A calculation may also rest on runs that weren't added for it."]}}